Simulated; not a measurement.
{"property": "capture of carriers at a defect's level", "host": "rutile GeO₂", "formula": "GeO2", "space_group": "P4_2/mnm", "defect": "Ga on a site of Ge", "symbol": "Ga_Ge", "level": "(0/-1)", "series": ["Capture at the levels of Ga_Ge in rutile GeO₂", "Capture at the (0/-1) level of Ga_Ge in rutile GeO₂, alone and with a neighbouring defect", "Capture at the (0/-1) level of defects on a site of Ge in rutile GeO₂", "Capture at the (0/-1) level of Ga on a cation's site, in several hosts"], "method": "Every value is calculated by DFT, and not measured, in our plane-wave PAW DFT code. Each is under its method's name: the screened hybrid HSE06; DD-r²SCAN, which is r²SCAN with a share of 1/ε∞ = 0.249 of unscreened exact exchange; the middle-range hybrid HISS; or plain r²SCAN, whose gap is too narrow. The cell has 144 sites, on r²SCAN's lattice, with one mean-value k-point and smooth cutoffs centred on 510 eV (HSE06 and HISS) and 540 eV (DD-r²SCAN and r²SCAN). Each charge's start came from a search of many sites, shapes and spins in r²SCAN and HSE06, on an earlier build. HSE06 relaxed those starts. To find two states that a downhill path joins, one charge's structure is then given the other charge and relaxed. Each method relaxed both states at those spins, and followed each along the line through the minima, with closed shells kept unpolarised. Lower electronic states were searched for at both minima's structures, and not at the other points. The points take a looser SCF tolerance than the default, which moved a test's energy by under 0.2 meV. Where the carrier leaves its orbital on the defect, the difference of the two curves is extended as a straight line. Levels have Kumagai and Oba's correction (Phys. Rev. B 89, 195205), and count from that method's own band edges. The ions beyond the cell are added, as a second vibration that a point charge displaces, to the relaxation energies, Huang–Rhys factors, light, barriers and cross-sections. Cross-sections follow Alkauskas, Yan and Van de Walle (Phys. Rev. B 90, 075202), on each method's anharmonic curves. All take HSE06's electron–phonon coupling with the bands within 26 meV of the edge, uncorrected for the cell's charge, and a point charge's Sommerfeld factor at HSE06's harmonic mean mass. That analysis is by our own code. There is no spin–orbit coupling, dispersion term, vibrational entropy or narrowing of the gap by vibrations.", "lab_check": {"result": "This kind missed most of the marks that were set before it was compared with measurements. Only its levels passed. The figures are HSE06's, mostly for Si, Ge and GaN, and no gate oxide or silicon nitride was checked.", "levels": "Passed in HSE06 and DD-r²SCAN, and missed in the other two. 55 of 57 were found, and missed by 0.13 eV on average (10% of the gap), and by up to 0.67. DD-r²SCAN's missed by 0.13, HISS's by 0.18 and r²SCAN's by 0.28. Differences within a host missed by 0.14 eV, which is 90% of their mean size, though those over 0.2 eV had the right sign in 93% of pairs. The only three in oxides (Ga₂O₃ and ZnO) were all about 0.4 eV too shallow (34 to 71% of their depth). HSE06's gaps of GaN and AlN are 8% too narrow, and the other hybrids' 5 to 16% too wide. Oxides' gaps may be further off.", "relaxation_energies": "Missed. 20 were too large by 0.17 eV on average (53% of the measured mean), as an offset and not a factor, and the other hybrids' were larger still. In GaN about 0.07 eV of that comes from how the measured ones are defined. Changes within a host were good to 28%, and those over 0.1 eV had the right sign in 96% of pairs. Ten phonon energies were 37% too low, largely as they leave out the ions beyond the cell.", "light": "Missed. All 16 energies were too low, by 0.45 eV on average (17%; DD-r²SCAN's missed by 12% and HISS's by 11%) and by up to 1.3 in ZnO, though changes over 0.2 eV within a host all had the right sign. Ten widths in GaN were within 11% on average, but their order was unreliable.", "cross_sections": "Missed badly. 30 of 44 got a value. The 16 that release under three times their relaxation energy were off by a median factor of 10, and by up to 10⁵. The other 14 were off by a median factor of about 6,000, and by up to 10¹⁰ or more, nearly all too low, as were all 7 at attractive centres.", "barriers": "Missed. The cross-sections' own had a value for only 11, which missed by 0.02 eV on average, or as much as their size. Of the 16 classical barriers on the curves, 8 were under 0.1 eV, and the rest were 0.12 to 2.3 eV. So a high barrier or a small cross-section here doesn't show that the real capture is slow."}, "known_error": "A random sample, of 69 levels of 25 defects, was repeated in HSE06 in a cell about twice as large, at one k-point. In gaps over 2 eV the levels moved by 0.3% of the gap on average, the relaxation energies by 1.5% of their mean and the barriers by 5% of theirs. In narrower gaps those were 1.3%, 7% and 27%, the last mostly in a few cases. Cross-sections typically moved under twofold, but at worst by over 10⁵ (in Ge). By the later, fuller set of those repeats, about one in nine distances between the minima, and one in seven Huang–Rhys factors, moved by 10% or more. Searching 26 crossings in all coordinates changed their barriers by about 20% of their mean, and lowered 5 by over 0.1 eV. In a small cell, VASP's HSE06 repeated 172 sums of the two relaxation energies to 0.3% of their mean in the wider gaps, and to 0.5% in the narrower. In one more it ended in another electronic state, and was 55% higher. A barrier that rests on an extended curve is rough. Searching 61 defects again, with three times the random moves, found a lower state at 7 of their 183 stable charges (4%).", "definitions": "Q is the mass-weighted distance along the straight line from the higher charge's minimum (x = 0) to the lower's (x = 1). A charge's relaxation energy is its energy at the other's structure above its own minimum. Its phonon energy is from the cell's curvature along Q about that minimum, and its Huang–Rhys factor counts the phonons in its relaxation. A barrier on the curves is the least classical energy at which the two states meet, with the carrier at its band's edge. Tunnelling or a crossing off the line can make a real activation energy far lower, and a repulsive centre's field adds to it. Marcus's is (released − λ)²/4λ, for the mean relaxation energy λ, where the two are within twofold. A capture is inverted if it releases more than the final charge's relaxation energy. Light's energies are vertical ones, between the level and that band's edge. They're given where they lie in the gap and both charges keep the carrier on the defect, and don't show that it glows. A width is at half height, for a Gaussian. It takes one vibration along the line for all those in the cell, and so is narrower than they would give wherever soft and stiff ones both take part. A cross-section is for direct capture by many phonons alone, into one final structure, and is the coefficient over √(3kT/m), with the density-of-states mass. It leaves out capture through excited or hydrogen-like states, other vibrations, Auger capture and light, so a real one can be far larger. The carrier is taken to be in its band, though many oxides trap holes by themselves. A host's atom between the sites, with an empty site beside it, has sometimes just swung aside by about 1 Å, with its bonds whole. A small v is a vacancy.", "notes_with_values_in_HSE06_unless_they_name_another_method": ["Some of these results are doubtful; see the notes after them."], "band_gap_eV": {"HSE06": 3.77, "DD-r²SCAN": 5.0, "HISS": 5.04, "r²SCAN": 2.5}, "level_above_valence_band_eV": {"HSE06": 0.24, "DD-r²SCAN": 0.92, "HISS": 0.86}, "distance_between_the_minima_u½Å": {"HSE06": 2.18, "DD-r²SCAN": 2.38, "HISS": 2.48}, "longest_move_of_an_atom_Å": {"HSE06": 0.16, "DD-r²SCAN": 0.18, "HISS": 0.19}, "part_of_each_relaxation_energy_from_ions_beyond_the_cell_eV": 0.32, "states": [{"charge": 0, "net_spin_μB": 1, "structure_in_HSE06": "One Ga lies on a 6-fold site of Ge, with 6 O at 1.88 to 2.06 Å.", "relaxation_is_a_rough_one_from_an_extended_curve_in": "HSE06, DD-r²SCAN and HISS", "relaxation_energy_eV": {"HSE06": 0.9, "DD-r²SCAN": 1.34, "HISS": 1.43}, "phonon_energy_meV": {"HSE06": 36, "DD-r²SCAN": 39, "HISS": 39}, "Huang_Rhys_factor": {"HSE06": 19.0, "DD-r²SCAN": 30.0, "HISS": 32.0}}, {"charge": -1, "net_spin_μB": 0, "structure_in_HSE06": "One Ga lies on a 6-fold site of Ge, with 6 O at 1.94 to 1.97 Å.", "relaxation_energy_eV": {"HSE06": 1.32, "DD-r²SCAN": 1.49, "HISS": 1.57}, "phonon_energy_meV": {"HSE06": 44, "DD-r²SCAN": 43, "HISS": 43}, "Huang_Rhys_factor": {"HSE06": 26.0, "DD-r²SCAN": 30.0, "HISS": 32.0}}], "electron_capture": {"reaction": "Ga_Ge(0) + e⁻ → Ga_Ge(-1)", "centre": "neutral", "energy_released_eV": {"HSE06": 3.53, "DD-r²SCAN": 4.08, "HISS": 4.18}, "Marcus's_barrier_eV": {"HSE06": 1.33, "DD-r²SCAN": 1.26, "HISS": 1.19}, "emitted_light_eV": {"HSE06": 2.21, "DD-r²SCAN": 2.6, "HISS": 2.61}, "its_width_at_0_K_eV": {"HSE06": 0.64, "DD-r²SCAN": 0.65, "HISS": 0.66}, "doubts_on_the_cross_section": "The coupling along the line is very weak, as it is where symmetry forbids it, so other vibrations, or a band just past the edge, may carry the capture.", "direct_multiphonon_cross_section_at_300_K_cm²": {"HSE06": "under 1e-24", "DD-r²SCAN": "under 1e-24", "HISS": "under 1e-24"}, "in_HSE06": {"coupling_eV_per_u½Å": 0.0, "coupling_taken_at": "Ga_Ge(0)", "Sommerfeld_factor_at_300_K": 1.0}}, "hole_capture": {"reaction": "Ga_Ge(-1) + h⁺ → Ga_Ge(0)", "centre": "attractive", "energy_released_eV": {"HSE06": 0.24, "DD-r²SCAN": 0.92, "HISS": 0.86}, "barrier_rests_on_an_extended_curve_in": "HSE06, DD-r²SCAN and HISS", "barrier_on_the_curves_eV": {"DD-r²SCAN": 0.04, "HISS": 0.07}, "Marcus's_barrier_eV": {"HSE06": 0.17, "DD-r²SCAN": 0.04, "HISS": 0.07}, "absorbed_light_that_frees_the_carrier_eV": {"HSE06": 1.56, "DD-r²SCAN": 2.4, "HISS": 2.43}, "doubts_on_the_cross_section": "A value over 3.3e-14 cm² passes what s-wave scattering allows at 300 K, so it only shows that the capture is very fast.", "direct_multiphonon_cross_section_at_300_K_cm²": {"HSE06": 2.6e-14, "DD-r²SCAN": 9.3e-13, "HISS": 3.7e-13}, "its_range_among_the_hybrids_in_decades": 1.6, "in_HSE06": {"coupling_eV_per_u½Å": 0.16, "coupling_taken_at": "Ga_Ge(0)", "Sommerfeld_factor_at_300_K": 14.0, "coefficient_at_300_K_cm³_per_s": 2.7e-07, "cross_section_cm²": {"150 K": 1.2e-14, "450 K": 4.6e-14}, "its_activation_energy_near_300_K_eV": 0.04}}, "agreement_between_methods": {"the_level_lies": {"in the gap's lower half": "HSE06, DD-r²SCAN and HISS"}, "the_lower_barrier_on_the_curves_is": {"the hole's": "HSE06, DD-r²SCAN and HISS"}, "the_electron's_capture_is": {"inverted": "HSE06, DD-r²SCAN and HISS"}, "the_hole's_capture_is": {"not inverted": "HSE06, DD-r²SCAN and HISS"}, "range_of_λ_among_the_hybrids_as_percent_of_its_mean": 29}, "atoms_in_HSE06": {"orbital_that_takes_the_carrier": "By Löwdin's projections at x = 0.5 and one k-point, which can make like atoms differ, it has 51% on O6 (mostly p), and 9% on the half of the atoms that is furthest from the defect.", "bonds_and_near_distances_that_change_most_Å_from_0_to_-1": ["Ge2–O6 2.000 → 1.856", "Ge1–O6 1.969 → 1.841", "O6–Ga1 2.061 → 1.939", "Ge2–O8 1.823 → 1.937", "Ge1–O7 1.823 → 1.890", "O1–Ga1 1.878 → 1.939"], "columns": "atom | place at x = 0, in Å from the defect's middle | move to x = 1, in Å | moments at x = 0 and 1, in μB | Bader charges likewise", "nearest_atoms": ["Ga1 | 0.00 0.00 0.00 | -0.07 0.07 0.06 | 0.01 0.00 | 2.09 2.09", "O1 | 0.82 -0.82 -1.47 | -0.01 0.01 0.04 | 0.00 0.00 | -1.33 -1.33", "O2 | 0.80 -0.80 1.55 | 0.00 0.00 0.00 | 0.00 0.00 | -1.32 -1.33", "O3 | -0.93 0.93 -1.43 | -0.01 0.01 -0.01 | 0.00 0.00 | -1.33 -1.33", "O4 | -1.45 -1.30 0.07 | -0.01 -0.03 -0.01 | 0.02 0.00 | -1.31 -1.32", "O5 | 1.30 1.45 0.07 | 0.03 0.01 -0.01 | 0.02 0.00 | -1.31 -1.32", "O6 | -0.95 0.95 1.56 | 0.01 -0.01 -0.01 | 0.77 0.00 | -0.80 -1.33", "Ge1 | 0.00 0.00 2.98 | -0.07 0.07 -0.07 | 0.01 0.00 | 2.63 2.64", "Ge2 | -2.37 2.37 1.49 | 0.12 -0.12 0.01 | 0.01 0.00 | 2.63 2.63", "O7 | 0.81 -0.81 4.41 | -0.02 0.02 -0.04 | 0.00 0.00 | -1.32 -1.32", "O8 | -3.66 3.66 1.49 | 0.04 -0.04 0.00 | 0.00 0.00 | -1.33 -1.32"]}, "curves_in_HSE06": {"columns": "x | Q in u½Å | the cell's energy in eV above its own minimum, of Ga_Ge(0) | of Ga_Ge(-1). Brackets mark a point that the curve leaves out, as one charge's electrons are changing their state there or before it, and a dash one that wasn't obtained.", "points": ["-1.75 | -3.81 | 2.607 | 6.748", "-1.29 | -2.82 | 1.404 | 4.805", "-0.86 | -1.87 | 0.608 | 3.234", "-0.46 | -1.01 | 0.173 | 2.057", "0.00 | 0.00 | 0.000 | 0.994", "0.25 | 0.55 | 0.043 | 0.571", "0.50 | 1.09 | 0.140 | 0.259", "0.75 | 1.64 | (0.186) | 0.066", "1.00 | 2.18 | (0.180) | 0.000", "1.37 | 2.98 | (0.336) | 0.151", "1.72 | 3.76 | (0.786) | 0.615", "2.08 | 4.53 | (1.567) | 1.417", "2.43 | 5.31 | (2.746) | 2.622"]}, "host_crystal": {"primitive_cell_Å": ["0.0000 0.0000 2.8701", "4.4116 0.0000 0.0000", "0.0000 4.4116 0.0000"], "supercell_matrix": [[3, 0, 2], [-3, 2, 0], [-3, 0, 2]], "nearest_image_Å": 12.3, "means_over_directions_in_r²SCAN": {"optical_permittivity": 4.02, "static_permittivity": 13.1, "mean_longitudinal_optical_phonon_meV": 91}, "masses_of_one_band_and_valley_in_HSE06": {"electron": {"density_of_states": 0.27, "harmonic_mean": 0.27}, "hole": {"density_of_states": 1.3, "harmonic_mean": 1.3}}}, "notes_on_the_results": {"notes_with_values_in_HSE06_unless_they_name_another_method": ["In DD-r²SCAN the carrier changes its orbital on the defect between the minima. The curves keep to one orbital, so barriers beyond that change are less sure.", "In r²SCAN a carrier spread over the cell on relaxing, so there are no values."]}, "run_times": ["HSE06 relaxation and search for lower electronic states in our DFT code, 3 runs (144 atoms): 19 to 27 s each on one H100.", "HSE06 in our DFT code: both charges' relaxations, the points of both curves, and the searches for lower electronic states (144 atoms): 146 s on one H100.", "HSE06 relaxation of the perfect supercell, and band edges in the primitive cell, in our DFT code (144 atoms): 15 s on one H100.", "HSE06 electron–phonon couplings with the band edges in our DFT code (144 atoms): 74 s on one H100.", "DD-r²SCAN in our DFT code: both charges' relaxations, the points of both curves, and the searches for lower electronic states (144 atoms): 239 s on one H100.", "DD-r²SCAN relaxation of the perfect supercell, and band edges in the primitive cell, in our DFT code (144 atoms): 16 s on one H100.", "HISS in our DFT code: both charges' relaxations, the points of both curves, and the searches for lower electronic states (144 atoms): 183 s on one H100.", "HISS relaxation of the perfect supercell, and band edges in the primitive cell, in our DFT code (144 atoms): 26 s on one H100.", "r²SCAN in our DFT code: both charges' relaxations, the points of both curves, and the searches for lower electronic states (144 atoms): 478 s on 32 vCPUs (Intel Xeon 6975P-C).", "r²SCAN relaxation of the perfect supercell, and band edges in the primitive cell, in our DFT code (144 atoms): 33 s on 32 vCPUs (Intel Xeon)."]}